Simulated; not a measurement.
{"formula": "K2P2S6", "space_group": "Immm", "property": "barrier to an ion's migration", "of": {"ion": "K", "charge": 1, "mechanism": "vacancy", "path": "the easiest that leads in all three directions"}, "method": {"name": "r²SCAN+rVV10 in a supercell, on paths from nudged elastic bands in the learned potential PET-MAD", "program": "The DFT code, with UPET 0.3.1 and ASE 3.30 for the paths", "known_error": ""}, "notes": ["The barrier is the least energy, above the lowest form of one isolated vacancy, at which the hops that were found join into one network in three directions. The energy to make the vacancy, its binding to other defects, and zero-point motion are left out.", "The supercell has 80 atoms and repeats every 13.7 Å, with the crystal's lattice held. The vacancy is made by removing K⁺, against a uniform background charge, so no polaron goes with it.", "The potential's own figures and the size corrections come from structures that the learned potential PET-MAD relaxed and DFT didn't. The potential was trained on r²SCAN, and has no notion of charge.", "Each energy has its own size correction, for the strain between the defect and its periodic copies, which the potential finds in a cell of 320 atoms.", "The search follows a limited number of forms and hops, and can miss a lower path.", "Fixed settings of the search for hops, unless a run says otherwise: BFGS relaxes the defect's forms to 0.015 eV/Å or for 150 steps, whichever comes first. Each hop is first relaxed halfway along, in up to 5 of the roomiest ways past the atoms in between. Only hops that may bear on a barrier, and a few more, get a band, by one of those ways. Another way gets one only if its middle lies below that band's top, so a lower way can be missed. A band starts with 5 to 9 images between its ends, and has springs of 1 eV/Å² and the improved tangent. FIRE moves it to 0.3 eV/Å or for 25 steps, and then, with its top image climbing and looser limits for the others, to 0.04 eV/Å or for 80 steps. A band that passes a resting place is split there. A top image that hasn't settled is then moved on its own, by BFGS. A hop is given up if its ends relax to other places, if over 0.12 eV/Å is left on its top image, or if an atom jumps over 2.2 Å between images. In a larger cell BFGS relaxes each form and saddle to 0.01 eV/Å or for 110 steps, with a saddle kept from moving along its unstable mode, or along its band if none is found. It counts as lost there if its fastest atom's distance to one of its 4 nearest neighbours changes by over 0.3 Å. Any band still running 120 minutes into the search is stopped, and so is any relaxation at 180 minutes.", "Fixed settings of the denser bands in PET-MAD: up to 12 hops that still have no saddle, and may decide the easiest path or the barrier that was asked for, get such bands from two starts, and keep the lower. Those have 7 to 35 images between their ends, whatever number the run has set, and springs of 5 eV/Å². FIRE moves them whole for up to 250 steps, and only then do their top images climb, by BFGS. They are given up 220 minutes into the search, and in this potential the search's other two limits on time are 180 minutes longer than usual.", "Fixed settings of DFT's correction of a hop: it takes up to 10 quasi-Newton steps, which start from the potential's force constants and move no atom over 0.2 Å. They end once the next is predicted to change the energy by under 0.02 eV, or 0.06 after the last that is allowed, and that change is added. A saddle whose first forces reach 0.15 eV/Å (rms) is also tested by a step off it, if any step is left.", "The remaining notes are on the crystal's structure and ground state.", "The gap in r²SCAN+rVV10 is typically 20 to 30% too narrow, by our tests."], "caution": "Some of these results are doubtful; see the notes after them.", "structure": {"cell": {"a": 6.828, "b": 8.12, "c": 9.082}, "sites": [["K", "4g", 0, 0.2581, 0], ["P", "4i", 0, 0, 0.3383], ["S", "4h", 0, 0.1926, 0.5], ["S", "8m", 0.2478, 0, 0.2267]], "relaxed_in": "r²SCAN+rVV10", "starting_structure": "a calculated one from the Materials Project"}, "values": {"barrier_in_all_three_directions_eV": 1.27, "hops_calculated_in_DFT": [{"between": "two K sites", "length_Å": 5.68, "direction": "along ⟨101⟩", "saddle_above_the_lowest_form_eV": 1.27}], "neighbours_of_the_moving_ion": {"at_the_limiting_saddle": "4 S at 2.90 to 3.05 Å and 2 P at 3.37 Å", "nearest_other_atom_there": "S at 3.69 Å", "nearest_S_there_had_they_not_moved": "2.02 to 2.89 Å", "nearest_S_when_it_is_on_its_lattice_site": "10 at 3.39 to 3.60 Å"}, "size_correction_in_the_barrier_eV": -0.06, "by_the_learned_potential_alone": {"barrier_in_all_three_directions_eV": 1.24, "energies_along_the_limiting_hop_without_size_correction_eV": [0.0, 0.11, 0.28, 0.64, 1.1, 1.3, 1.07, 0.61, 0.24, 0.09, 0.01], "limiting_hop_bows_by_Å": 0.2}}, "ground_state": {"method": "r²SCAN+rVV10", "program": "dft", "energy_above_hull_meV_per_atom": 0, "magnetic_order": "none"}, "notes_on_the_results": {"notes": ["For the vacancy, DFT's energy is that of a structure which the potential relaxed and DFT didn't, since DFT's forces on it were already small. The path also needs 1 other kind of hop, with a lower saddle, which this calculation left to the potential. The search tries no hop longer than 6.3 Å, and the 1.27 eV hop is nearly that long, so it may have missed a lower path.", "On the potential's vacancy and saddle, r²SCAN+rVV10 found forces of 0.06 eV/Å (rms). Relaxing the saddle in r²SCAN+rVV10 moved atoms by up to 0.07 Å. That took 1 step for the saddle.", "Of 3 candidate hops, the potential has a finished band for each. With no correction for the cell's size, it has the limiting hop's top at 1.30 eV. The lowest hops that this calculation left to the potential are one of 3.93 Å along b, with its top at 0.14 eV; one of 4.19 Å along b, at 0.48 eV.", "The easiest path, which crosses the crystal along b, takes 0.38 eV, by a calculation that rests partly on structures which only the potential relaxed.", "To the potential this lattice is squeezed, with a mean pressure of 0.6 GPa, which can shift its own values.", "In the supercell the potential has 0.48 eV for the saddle that limits its own easiest path, and on the same structures, with no atom moved, a second potential, PET-OMat, has 0.42 eV."]}, "run_times": {"this_property": ["The learned potential PET-MAD, relaxations and nudged elastic bands for a vacancy's hops, then single points of the smaller cell in PET-OMat (79 atoms, at least 3 paths, minima and saddles relaxed again with 319 atoms): 4.2 min on 16 vCPUs (AMD EPYC).", "The learned potential PET-MAD, finite-difference Hessian to precondition DFT's steps, 2 runs (79 atoms): 65 to 68 s each on 4 vCPUs (AMD EPYC).", "r²SCAN+rVV10 single point, 3 runs (79 atoms, 1 k-point, charged cell): 19 to 24 s each on 16 vCPUs (Intel Xeon), summing to 63 s.", "Together these used 93 vCPU-minutes."]}}